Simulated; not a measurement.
{"formula": "Mg30CoSnO32", "space_group": "P4/mmm", "property": "effective masses", "method": {"name": "r²SCAN+U without spin–orbit coupling or phonons, as the bare bands' conductivity masses, averaged over each edge's carriers at 300 K", "program": "The DFT code and BoltzTraP2 26.3.1"}, "notes": ["A carrier's mass is the harmonic mean over directions.", "The distance to the next band is the least at one k-point, among the states within 0.1 eV of the edge.", "The moments are held in their order, which a real crystal may have lost at 300 K. Another order, even of nearly the same energy, can halve or double a heavy mass.", "Values are capped at 50 mₑ. A heavier mass is only rough, and the interpolation's noise can make it far too light.", "The calculated cell is nearly 64 copies of a smaller one. That folds the bands, so the next band can be the same one, brought from another wavevector.", "These masses can depend strongly on the U, and with the same U two codes differed by a quarter in one of our tests. Real carriers in such a crystal may hop as small polarons, which are left out.", "The remaining notes are on the crystal's structure and ground state.", "In our tests on oxides, the gap in r²SCAN with a U missed measured ones by 0.5 eV on average, and was about as often too wide as too narrow.", "r²SCAN+U can choose the wrong magnetic order, or give one to a crystal that really has none."], "caution": "Some of these results are doubtful; see the notes after them.", "values": {"electron_mass_mₑ": "over 50", "electron_masses_by_direction_mₑ": {"in the ab plane": "over 50", "along c": "over 50"}, "electron_density_of_states_mass_mₑ": 13, "effective_density_of_conduction_states_at_300_K_per_cm3": 1.2e+21, "distance_to_the_next_conduction_band_of_its_spin_eV": 0.84, "hole_mass_mₑ": 4.4, "hole_masses_by_direction_mₑ": {"in the ab plane": "over 50", "along c": 1.6}, "hole_density_of_states_mass_mₑ": 6.2, "effective_density_of_valence_states_at_300_K_per_cm3": 3.8e+20, "distance_to_the_next_valence_band_of_its_spin_eV": 0.06}, "structure": {"cell": {"a": 8.502, "c": 8.491}, "sites": [["Mg", "1a", 0, 0, 0], ["Mg", "1b", 0, 0, 0.5], ["Mg", "2e", 0, 0.5, 0.5], ["Mg", "2f", 0, 0.5, 0], ["Mg", "4j", 0.25, 0.25, 0], ["Mg", "4k", 0.2456, 0.2456, 0.5], ["Mg", "8s", 0.2495, 0, 0.2493], ["Mg", "8t", 0.2451, 0.5, 0.2454], ["Co", "1c", 0.5, 0.5, 0], ["Sn", "1d", 0.5, 0.5, 0.5], ["O", "2g", 0, 0, 0.2492], ["O", "2h", 0.5, 0.5, 0.2314], ["O", "4i", 0, 0.5, 0.2472], ["O", "4l", 0.2487, 0, 0], ["O", "4m", 0.2466, 0, 0.5], ["O", "4n", 0.2426, 0.5, 0], ["O", "4o", 0.2297, 0.5, 0.5], ["O", "8r", 0.2505, 0.2505, 0.2502]], "relaxed_in": "r²SCAN+U (U = 2.3 eV on Co)", "starting_structure": "a calculated one from the Materials Project"}, "ground_state": {"method": "r²SCAN+U", "program": "dft", "energy_above_hull_meV_per_atom": 71, "magnetic_order": "antiferromagnetic"}, "notes_on_the_results": {"notes": ["Electrons: 780 mₑ in the ab plane and 400 along c, with a harmonic mean of 590. Their density-of-states mass, with all bands and valleys, is 13.3 mₑ. At the edge's own wavevector, the next band of its spin lies 0.84 eV higher. Among the states within 0.1 eV of the edge, that vertical distance is no smaller.", "Holes: 53 mₑ in the ab plane and 1.56 along c, with a harmonic mean of 4.42. Their density-of-states mass, with all bands and valleys, is 6.16 mₑ. At the edge's own wavevector, the next band of its spin lies 0.25 eV lower. Among the states within 0.1 eV of the edge, that vertical distance falls to about 0.06 eV.", "The gap of these bands, 1.23 eV, is well under HSE06's, 2.25, but HSE06 can overstate the gaps of such compounds, so either may be the nearer.", "The remaining notes are on the crystal's structure and ground state.", "The lowest calculated mixture of competing phases rests on the fitted energy of Co, with which that metal's compounds are usually off by 0.1 eV for each of its atoms, and seldom by over 0.3. Alloys and other metal-rich compounds of Co are left out in r²SCAN+U, and one of them might lower the mixture."], "on_the_method": {"known_error": "We have no test on magnets or on bands as narrow as its electrons' and holes', whose masses depend strongly on the functional and the U, and whose real carriers often hop as small polarons."}}, "run_times": {"this_property": ["r²SCAN+U single point with band energies, 6 runs (128 atoms, 3×3×3 k-mesh, spin-polarised): from 2.3 min (bands at 13 k-points) to 44 min (bands at 320 k-points) on 16 vCPUs (Intel Xeon), summing to 1.7 h.", "BoltzTraP2, band interpolation and Boltzmann transport (128 atoms, 6 bands, 348 irreducible k-points): 4 s on 4 vCPUs (Intel Xeon).", "Together these used 27 vCPU-hours."]}}